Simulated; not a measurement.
{"formula": "LuCuS2", "space_group": "Pnma", "property": "relaxed structure and formation energy", "method": {"name": "r²SCAN", "program": "dft", "known_error": "On compounds other than oxides and halides in our tests, it missed measured formation enthalpies by 0.06 eV per atom and volumes by 1.6% on average. Its competing phases and elements may have used any of our builds. Put on one zero, their energies agreed within 0.13 meV per atom in nine of ten, but about one magnetic run in fifty ended in another state."}, "notes": ["The hull is built from a list of measured and predicted phases of these elements, in the same method. Most of those were relaxed by a learned potential and then loosely by DFT, which in a few left the potential's cell as it was.", "In our tests the cohesive energies of 22 transition metals missed by 0.4 eV per atom on average, and a compound carries its elements' errors in proportion.", "A label such as S1 counts that element's sites, in the structure's order.", "The formation energy is relative to hcp Lu (ferromagnetic in r²SCAN, unlike the real metal; the moments lower that metal by about 25 meV per Lu atom), fcc Cu and orthorhombic S₈.", "r²SCAN puts Cu's and Ag's filled d levels too high, so such a compound's gap is typically 0.6 to 1.1 eV too narrow, and can close."], "structure": {"cell": {"a": 13.124, "b": 3.876, "c": 6.193}, "sites": [["Lu", "4c", 0.1342, 0.25, 0.0009], ["Cu", "4c", 0.4539, 0.25, 0.883], ["S", "4c", 0.2937, 0.25, 0.7375], ["S", "4c", 0.4599, 0.25, 0.2593]], "relaxed_in": "r²SCAN", "before_relaxation": {"source": "a calculated one from the Materials Project", "space_group": "P2_12_12_1", "cell": {"a": 3.932, "b": 6.196, "c": 13.182}, "sites": [["Lu", "4a", 0.2179, 0.2462, 0.1342], ["Cu", "4a", 0.2065, 0.1518, 0.4436], ["S", "4a", 0.216, 0.4843, 0.96], ["S", "4a", 0.2217, 0.019, 0.7927]]}}, "values": {"formation_energy_eV_per_atom": -1.554, "energy_above_hull_meV_per_atom": 0, "cohesive_energy_eV_per_atom": 5.09, "band_gap_eV": 1.93, "gap_is_direct": false, "least_direct_gap_eV": 2.01, "density_g_per_cm3": 6.38, "volume_Å3_per_atom": 19.69, "magnetic_order": "none", "dimensions_of_bonding": 3, "is_polar": false, "nearest_neighbours_Å": {"Cu–S": 2.29, "Lu–S": 2.61}, "neighbours": {"Lu": "6 S at 2.61 to 2.74 Å and 3 Cu (2 at 3.27 and 1 at 3.35 Å) [LuS₆ octahedron, angles 85 to 96°]", "Cu": "4 S (1 at 2.29, 1 at 2.33 and 2 at 2.41 Å), 2 Cu at 2.71 Å and 3 Lu (2 at 3.27 and 1 at 3.35 Å) [CuS₄ tetrahedron, angles 107 to 115°]", "S1": "1 Cu at 2.29 Å and 3 Lu (2 at 2.61 and 1 at 2.65 Å)", "S2": "3 Cu (1 at 2.33 and 2 at 2.41 Å) and 3 Lu (1 at 2.73 and 2 at 2.74 Å)"}, "shortest_distances_of_other_pairs_Å": {"Lu–Lu": 3.88}, "lowest_mixture_of_other_formulas": [{"formula": "LuCu3S3", "space_group": "R-3", "share_of_atoms": 0.583, "formation_energy_eV_per_atom": -0.977, "structure_is_from": "the Materials Project"}, {"formula": "Lu2S3", "space_group": "Fddd", "share_of_atoms": 0.417, "formation_energy_eV_per_atom": -2.325, "structure_is_by_analogy": true}], "energy_above_that_mixture_meV_per_atom": -16}, "measured": ["Measured at an unlisted temperature: a = 13.151 Å, b = 3.910 Å and c = 6.242 Å (Zeitschrift für Naturforschung B 62, 15, 2007; COD 7221521). The relaxed volume is 1.9% smaller. In the measured cell, the relaxed fractional coordinates put every atom within 0.15 Å of its measured place.", "Measured: volume 20.06 Å³/atom (diffraction)."], "notes_on_the_results": {"notes": ["DFT reaches this structure both by itself and after a learned potential has taken the relaxation's first steps. No distortion of lower symmetry was looked for, except any that an order of spins or orbitals brings, so the crystal may be unstable against one.", "The crystal's relaxation began in space group P2_12_12_1 with 16 atoms in the primitive cell, and ended within 0.03 Å of the higher symmetry of space group Pnma.", "Through its 6 S, Lu shares edges with 4 Lu and 3 Cu, and corners with 4 Lu (Lu–S–Lu 129°) and 6 Cu. Through its 4 S, Cu shares edges with 3 Lu and 2 Cu, and corners with 6 Lu and 2 Cu (Cu–S–Cu 107°).", "Another structure of this formula, one from the Materials Project in space group P3m1, lies 3 meV per atom below the crystal, which counts as a tie, and its volume is about 2% smaller.", "The relaxed crystal is itself among the listed phases, one from the Materials Project, and the Materials Project or the COD lists a sample in its space group.", "No moments survive from a start with parallel spins.", "The band gap is indirect, from Γ to a point near k = (0, 0, 0.3). The least direct gap lies at Γ. Here k is in the reciprocal axes of the conventional cell."]}, "run_times": {"relaxation_and_ground_state": ["The learned potential PET-MAD, first guess at the structure, which DFT may not use (16 atoms): 10 s on 4 vCPUs (AMD EPYC).", "r²SCAN single point, 2 runs (16 atoms, 30 k-points, spin-polarised): 33 to 39 s each on 4 vCPUs (AMD EPYC).", "r²SCAN relaxation, 3 runs (16 atoms): from 25 s (30 k-points, 2 steps) to 55 s (30 k-points, 9 steps) on 4 vCPUs (AMD EPYC), summing to 1.9 min.", "r²SCAN relaxation (16 atoms, 112 k-points, 2 steps): 15 s on 16 vCPUs (AMD EPYC).", "r²SCAN single point with band energies (16 atoms, 30 k-points, bands at 57 k-points): 16 s on 16 vCPUs (AMD EPYC).", "r²SCAN single point with band energies, 2 runs (16 atoms, 30 k-points): 22 s (bands at 7 k-points) and 27 s (bands at 17 k-points) on 4 vCPUs (AMD EPYC).", "Together these used 25 vCPU-minutes."]}}